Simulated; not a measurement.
{"formula": "La8IrAg2", "space_group": "C2/m", "property": "Bader charges", "method": {"name": "r²SCAN, with Bader's analysis of the density", "program": "our DFT code", "known_error": "In our tests on over 100 crystals, our DFT code's and VASP's mean charges of an element differed by 0.01 e in the median, and by about 0.3 e at most, in perchlorates, where our DFT code's match a calculation with all the electrons."}, "notes": ["Sites are numbered by element in the order of the structure's list, and are given only where an element's atoms differ by 0.05 e or more.", "A Bader charge is not an oxidation state: in a salt it's usually smaller, and in an alloy it also counts how the atoms share the space.", "Our own script averages the atoms' charges, and gives any maximum of the density on a bond between two like atoms of a non-metal or metalloid to those atoms.", "Electrons between the atoms, as in an electride, count as an atom's unless the density has a maximum there.", "The values leave out spin–orbit coupling."], "caution": "The crystal's structure or ground state is in some doubt; see the notes after the results.", "structure": {"cell": {"a": 18.709, "b": 4.985, "c": 7.512, "beta": 92.65}, "sites": [["La", "4i", 0.0921, 0, 0.4689], ["La", "4i", 0.1469, 0, 0.9946], ["La", "4i", 0.2867, 0, 0.6679], ["La", "4i", 0.4883, 0, 0.2261], ["Ir", "2a", 0, 0, 0], ["Ag", "4i", 0.3153, 0, 0.2582]], "relaxed_in": "r²SCAN", "starting_structure": "a calculated one from the Alexandria database"}, "values": {"mean_charges_e": {"La": 0.71, "Ir": -2.27, "Ag": -1.71}, "charges_of_unlike_sites_e": {"La1": 0.32, "La2": 0.99, "La3": 0.62, "La4": 0.92}, "mean_basin_volumes_Å3": {"La": 30.5, "Ir": 35.2, "Ag": 35.5}}, "ground_state": {"method": "r²SCAN", "program": "our DFT code", "energy_above_hull_meV_per_atom": 44, "magnetic_order": "ferromagnetic", "kind_of_order_is_decided_in_this_method": false}, "notes_on_the_results": {"notes": ["The remaining notes are on the crystal's structure and ground state.", "The magnetic order is undecided, since the lowest states are too close to rank with confidence. DFT often gives a metal weak moments that the real one lacks, so this one's may not be real."]}, "run_times": {"this_property": ["Our DFT code, r²SCAN single point with Bader charges (11 atoms, 288 k-points, spin-polarised): 2.1 min on 16 vCPUs (AMD EPYC)."]}}